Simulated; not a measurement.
{"formula": "Sr2BiPuO6", "space_group": "C2/m", "property": "magnetic ground state among collinear orders", "method": {"name": "r²SCAN+U (U = 1 eV on Pu)", "program": "dft", "known_error": "Our tests don't give its error for the magnetic order of a compound of Np or Pu, and it can choose the wrong order, or give one to a crystal that really has none."}, "notes": ["The moments are spins alone, and a site's is that within a sphere whose radius is about 0.4 of its atom's shortest bond.", "A label such as O1 counts that element's sites, in the structure's order.", "The values with spin–orbit coupling rest on a further run, with no atom moved and the spins started along c. All the others leave it out. A small change in an actinide's spin doesn't show that the coupling matters little.", "The moments on plutonium are the spins alone, without the orbital moment, which opposes the spin and is usually as large or larger. The real moments on plutonium, and their order, may be quite different, or they may vanish.", "With spin–orbit coupling a gap in r²SCAN+U is usually too narrow, so it needn't be nearer the real one than the gap without."], "caution": "Some of these results are doubtful; see the notes after them.", "values": {"magnetic_order": "antiferromagnetic", "kind_of_order_is_decided_in_this_method": true, "net_moment_μB_per_formula_unit": 0.0, "site_moments_μB": {"Pu": [2.84, -2.84], "O1": [0.03, -0.03]}, "with_spin_orbit": {"sizes_of_spin_moments_μB": {"Pu": 2.65}}, "without_it_on_the_same_k_points": {"sizes_of_spin_moments_μB": {"Pu": 2.84}}, "list_of_orders": [{"order": "the ground state's order (spins opposed in none of the Pu–Pu pairs at 6.06 Å and 3/4 at 6.10 Å)", "energy_meV_per_magnetic_atom": -6.9}, {"order": "spins opposed in all of the Pu–Pu pairs at 6.06 Å and 1/4 at 6.10 Å", "energy_meV_per_magnetic_atom": -5.2}, {"order": "spins opposed in half of the Pu–Pu pairs at 6.06 Å and half at 6.10 Å", "energy_meV_per_magnetic_atom": -4.7}, {"order": "spins opposed in all of the Pu–Pu pairs at 6.06 Å and half at 6.10 Å", "energy_meV_per_magnetic_atom": -2.1}, {"order": "parallel spins", "energy_meV_per_magnetic_atom": 0}]}, "structure": {"cell": {"a": 10.479, "b": 6.093, "c": 6.098, "beta": 125.03}, "sites": [["Sr", "4i", 0.2489, 0, 0.7254], ["Bi", "2a", 0, 0, 0], ["Pu", "2d", 0, 0.5, 0.5], ["O", "4i", 0.2641, 0, 0.1487], ["O", "8j", 0.0672, 0.2578, 0.3294]], "relaxed_in": "r²SCAN+U (U = 1 eV on Pu)", "starting_structure": "a calculated one, made by putting other elements into a structure from the Materials Project or the Crystallography Open Database and relaxing it with the learned potential PET-OMat"}, "ground_state": {"method": "r²SCAN+U", "program": "dft", "energy_above_hull_meV_per_atom": 59}, "notes_on_the_results": {"notes": ["By their coarse meshes of k-points, the list's energies can be several meV off.", "Spins are parallel out to 6.06 Å, and opposed in 3/4 of the Pu–Pu pairs at 6.10 Å and in all at 8.58 Å. The spins form alternating (001) layers, 5.0 Å apart. With its spins parallel, the net moment is 3.00 μB per formula unit, which counts the spin outside the spheres too.", "This is the lowest state found from seven collinear starts. The list's distances and energies, per Pu, are from rougher runs with fewer k-points, on the structure relaxed from parallel spins. With the full k-points, and relaxed only where that promised a gain, this state lies 7.0 meV per Pu below parallel spins. Relaxing this order promised next to no gain, so its structure is the one to which the parallel start relaxed. The list leaves out further states, from −1.9 up.", "The electrons with a U may settle in several states, and this is the lowest that a search found in this cell. A run that starts from free atoms' orbitals, with high parallel spins, ends instead in another insulating state. That lies 11 meV per atom above the lowest state that a search of the orbitals finds, with both on a starting guess that a learned potential had relaxed and DFT hadn't."]}}